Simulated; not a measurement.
{"formula": "K17Fe5O16", "space_group": "Cm", "property": "electric field gradients and quadrupole couplings", "method": {"name": "r²SCAN+U (U = 2.5 eV on Fe)", "program": "dft", "known_error": "In our tests on 74 crystals, none a known magnet or with a U, 83 quadrupole couplings lay typically 10% from the measured ones, but small ones can be far off, and in four salts with nearly degenerate d orbitals Fe's Mössbauer splittings were mostly 1.6 to 3 times too large."}, "notes": ["The gradients are for atoms at rest. Vzz is the tensor's principal value of largest size. A coupling is the size of eQVzz/h, for the isotope's tabulated quadrupole moment Q (Stone, IAEA, INDC(NDS)-0833, 2021). A site's number counts its element's sites in the structure's order.", "The gradients are those of the magnetic state, whose order, uneven filling of the orbitals or slight distortion can give a site a gradient or an asymmetry that the structure's symmetry forbids. Where it makes a site's atoms differ, the largest is given. An NQR line leaves out the hyperfine field of that order, which would split it.", "The remaining notes are on the crystal's structure and ground state.", "In our tests on oxides, the gap in r²SCAN with a U missed measured ones by 0.5 eV on average, and was about as often too wide as too narrow.", "r²SCAN+U can choose the wrong magnetic order, or give one to a crystal that really has none."], "caution": "Some of these results are doubtful; see the notes after them.", "values": {"sites": {"K1": {"Vzz_1e21_V_per_m2": -5.22, "asymmetry": 0.23, "Vzz_axis": "along c", "isotope": "39K", "quadrupole_coupling_size_MHz": 7.61, "highest_NQR_line_MHz": 3.84}, "K2": {"Vzz_1e21_V_per_m2": -3.93, "asymmetry": 0.54, "Vzz_axis": "along c", "isotope": "39K", "quadrupole_coupling_size_MHz": 5.72, "highest_NQR_line_MHz": 3.0}, "K3": {"Vzz_1e21_V_per_m2": -2.64, "asymmetry": 0.27, "Vzz_axis": "towards a neighbouring O", "isotope": "39K", "quadrupole_coupling_size_MHz": 3.85, "highest_NQR_line_MHz": 1.95}, "K4": {"Vzz_1e21_V_per_m2": -2.44, "asymmetry": 0.2, "Vzz_axis": "towards a neighbouring O", "isotope": "39K", "quadrupole_coupling_size_MHz": 3.55, "highest_NQR_line_MHz": 1.79}, "K5": {"Vzz_1e21_V_per_m2": 3.39, "asymmetry": 0.59, "Vzz_axis": "at 48° to its shortest bond (to O)", "isotope": "39K", "quadrupole_coupling_size_MHz": 4.95, "highest_NQR_line_MHz": 2.61}, "K6": {"Vzz_1e21_V_per_m2": 4.23, "asymmetry": 0.42, "Vzz_axis": "at 89° to its shortest bond (to O)", "isotope": "39K", "quadrupole_coupling_size_MHz": 6.17, "highest_NQR_line_MHz": 3.17}, "K7": {"Vzz_1e21_V_per_m2": -2.6, "asymmetry": 0.29, "Vzz_axis": "towards a neighbouring O", "isotope": "39K", "quadrupole_coupling_size_MHz": 3.79, "highest_NQR_line_MHz": 1.92}, "K8": {"Vzz_1e21_V_per_m2": -2.7, "asymmetry": 0.26, "Vzz_axis": "towards a neighbouring O", "isotope": "39K", "quadrupole_coupling_size_MHz": 3.94, "highest_NQR_line_MHz": 1.99}, "K9": {"Vzz_1e21_V_per_m2": -4.97, "asymmetry": 0.28, "Vzz_axis": "along c", "isotope": "39K", "quadrupole_coupling_size_MHz": 7.25, "highest_NQR_line_MHz": 3.67}, "Fe1": {"Vzz_1e21_V_per_m2": -4.73, "asymmetry": 0.45}, "Fe2": {"Vzz_1e21_V_per_m2": -4.34, "asymmetry": 0.63}, "Fe3": {"Vzz_1e21_V_per_m2": 4.44, "asymmetry": 0.38}, "O1": {"Vzz_1e21_V_per_m2": 1.81, "asymmetry": 0.25, "isotope": "17O", "quadrupole_coupling_size_MHz": 1.12, "highest_NQR_line_MHz": 0.331}, "O2": {"Vzz_1e21_V_per_m2": 1.84, "asymmetry": 0.36, "isotope": "17O", "quadrupole_coupling_size_MHz": 1.14, "highest_NQR_line_MHz": 0.333}, "O3": {"Vzz_1e21_V_per_m2": 5.18, "asymmetry": 0.23, "isotope": "17O", "quadrupole_coupling_size_MHz": 3.2, "highest_NQR_line_MHz": 0.952}, "O4": {"Vzz_1e21_V_per_m2": 1.69, "asymmetry": 0.81, "isotope": "17O", "quadrupole_coupling_size_MHz": 1.05, "highest_NQR_line_MHz": 0.286}, "O5": {"Vzz_1e21_V_per_m2": 1.84, "asymmetry": 0.29, "isotope": "17O", "quadrupole_coupling_size_MHz": 1.14, "highest_NQR_line_MHz": 0.337}, "O6": {"Vzz_1e21_V_per_m2": 2.01, "asymmetry": 0.42, "isotope": "17O", "quadrupole_coupling_size_MHz": 1.25, "highest_NQR_line_MHz": 0.362}, "O7": {"Vzz_1e21_V_per_m2": 2.13, "asymmetry": 0.89, "isotope": "17O", "quadrupole_coupling_size_MHz": 1.32, "highest_NQR_line_MHz": 0.354}, "O8": {"Vzz_1e21_V_per_m2": 5.39, "asymmetry": 0.27, "isotope": "17O", "quadrupole_coupling_size_MHz": 3.34, "highest_NQR_line_MHz": 0.987}, "O9": {"Vzz_1e21_V_per_m2": 2.27, "asymmetry": 0.2, "isotope": "17O", "quadrupole_coupling_size_MHz": 1.4, "highest_NQR_line_MHz": 0.418}}}, "structure": {"cell": {"a": 6.699, "b": 35.842, "c": 6.687, "beta": 119.23}, "sites": [["K", "2a", 0, 0, 0], ["K", "4b", -0.0013, 0.1683, 0.0214], ["K", "4b", 0.0394, 0.4533, 0.4156], ["K", "4b", 0.041, 0.3607, 0.4316], ["K", "4b", 0.0556, 0.2666, 0.4256], ["K", "4b", 0.4405, 0.2256, 0.873], ["K", "4b", 0.4521, 0.1376, 0.8875], ["K", "4b", 0.4548, 0.0459, 0.8734], ["K", "4b", 0.4949, 0.4158, 0.2922], ["Fe", "2a", 0.9972, 0, 0.4901], ["Fe", "4b", 0.4966, 0.4107, 0.8029], ["Fe", "4b", 0.4959, 0.3212, 0.4993], ["O", "2a", 0.2669, 0, 0.4728], ["O", "2a", 0.73, 0, 0.206], ["O", "4b", -0.0008, 0.1286, 0.6126], ["O", "4b", 0.2262, 0.3151, 0.2172], ["O", "4b", 0.2282, 0.4074, 0.8219], ["O", "4b", 0.2629, 0.0926, 0.0876], ["O", "4b", 0.2644, 0.1866, 0.4796], ["O", "4b", 0.497, 0.457, 0.6585], ["O", "4b", 0.4959, 0.2869, 0.7132]], "relaxed_in": "r²SCAN+U (U = 2.5 eV on Fe)", "starting_structure": "a calculated one from the Materials Project"}, "ground_state": {"method": "r²SCAN+U", "program": "dft", "energy_above_hull_meV_per_atom": 0, "magnetic_order": "ferrimagnetic", "kind_of_order_is_decided_in_this_method": false}, "notes_on_the_results": {"notes": ["Where the asymmetry is near 1, Vzz's sign and axis say little.", "The remaining notes are on the crystal's structure and ground state.", "The magnetic order is undecided, since the lowest states are too close to rank with confidence."]}, "run_times": {"this_property": ["r²SCAN+U single point with electric field gradients (38 atoms, 72 k-points, spin-polarised): 3.4 min on 16 vCPUs (AMD EPYC)."]}}